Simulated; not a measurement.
{"formula": "Sb2O3", "space_group": "Pccn", "property": "band gap", "method": {"name": "HSE06, without phonons or spin–orbit coupling, but for the values that name the coupling", "program": "dft", "known_error": "In our tests on 31 oxides and halides of Zn, Cd, Ga, In, Ge, Sn or Sb, HSE06's gap was nearly always narrower than the measured one, by 0.55 eV on average."}, "notes": ["The change that spin–orbit coupling makes to the gap is from HSE06 made self-consistent with it."], "structure": {"cell": {"a": 5.029, "b": 12.519, "c": 5.438}, "sites": [["Sb", "8e", 0.0465, 0.1274, 0.1786], ["O", "4c", 0.25, 0.25, 0.0247], ["O", "8e", 0.152, 0.0592, 0.8567]], "relaxed_in": "r²SCAN", "starting_structure": "a measured one from the Crystallography Open Database"}, "values": {"band_gap_eV": 3.19, "gap_type": "direct", "valence_top_at": "Γ", "conduction_bottom_at": "Γ", "least_direct_gap_eV": 3.19, "band_gap_with_spin_orbit_eV": 3.18, "least_direct_gap_with_spin_orbit_eV": 3.18}, "measured": ["The measured optical gap is 3.32 eV, taking the transition as direct, at an unstated temperature, by diffuse reflectance, on a powder, taken here to be of the form with space group Pccn (Abdellatif et al., Reaction Kinetics, Mechanisms and Catalysis, 2023).", "A measured optical gap includes the effect of vibrations, which usually narrow it, by as much as 1 eV in the widest gaps. The exciton's binding lowers it too, and only some calculations include that. It can lie above a calculated one where the gap is indirect or forbidden, or where it is read from a Tauc plot, which depends on the kind of transition that is assumed.", "Measured: band gap 3.32 eV (powder, UV-Vis diffuse reflectance).", "Measured: optical gap 3.3 eV (orthorhombic)."], "ground_state": {"method": "r²SCAN", "program": "dft", "energy_above_hull_meV_per_atom": 0, "band_gap_eV": 2.66, "band_gap_with_spin_orbit_eV": 2.65, "magnetic_order": "none"}, "run_times": {"this_property": ["HSE06 single point, 2 runs (20 atoms): 14 s (12 k-points) and 24 s (36 k-points) on 16 vCPUs (AMD EPYC).", "HSE06+SOC single point (20 atoms, 12 k-points): 62 s on 16 vCPUs (AMD EPYC).", "Together these used 27 vCPU-minutes."]}}